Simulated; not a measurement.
{"formula": "RhP2", "space_group": "P2_1/c", "property": "refractive index and optical absorption", "method": {"name": "r²SCAN by independent particles, moved to HSE06's gap, without excitons, local fields, phonons or spin–orbit coupling", "program": "dft", "known_error": "In our tests on 54 crystals with direct gaps over 1.2 eV, it missed the refractive index measured below the gap by 3% on average, while Abbe numbers were about a quarter too high, and absorption near the edge was often only half the measured."}, "notes": ["The onsets share the error of HSE06's gap. In our tests on 13 compounds of Ru, Rh or Os without moments, to which it gave under 2.3 eV, HSE06's gap was always wider than the measured one, by 0.35 eV on average.", "Coordinates of k are in the reciprocal axes of the conventional cell."], "caution": "Some of these results are doubtful; see the notes after them.", "values": {"refractive_index_at_long_wavelengths": 4.22, "electronic_permittivity": 17.8, "refractive_index_at_589_nm": 4.9, "refractive_index_at_589_nm_by_polarisation": {"at 15° from a": 4.65, "along b": 4.91, "at 37° from c": 5.12}, "birefringence_at_long_wavelengths": 0.106, "birefringence_at_589_nm": 0.466, "abbe_number": null, "onset_of_direct_absorption_at_1_per_μm_eV": 1.4, "onset_above_band_gap_eV": 0.58, "onset_of_direct_absorption_at_10_per_μm_eV": 1.62, "direct_absorption_at_589_nm_per_μm": 24, "efficiency_of_an_ideal_solar_cell_0.5_μm_thick_by_direct_absorption_percent": 16.0}, "structure": {"cell": {"a": 5.766, "b": 5.81, "c": 5.858, "beta": 112.47}, "sites": [["Rh", "4e", 0.2278, 0.0016, 0.2105], ["P", "4e", 0.1656, 0.1226, 0.8131], ["P", "4e", 0.3398, 0.6199, 0.1335]], "relaxed_in": "r²SCAN", "starting_structure": "a calculated one from the Materials Project"}, "ground_state": {"method": "r²SCAN", "program": "dft", "energy_above_hull_meV_per_atom": 0, "magnetic_order": "none"}, "notes_on_the_results": {"notes": ["Every transition is moved up by 0.32 eV, which makes the least direct gap 1.15 eV, as in HSE06. The band gap in HSE06 is 0.82 eV, and without phonons nothing is absorbed between the two.", "The transition across r²SCAN's least direct gap, at the zone-boundary point k = (0.5, 0, 0), is forbidden or nearly so: its Kane energy 2|p|²/m is under 0.01 eV. The first transition at that point whose mean Kane energy is 1 eV or more lies 1.12 eV higher.", "Some polarisation reaches 1 per μm at 1.39 eV, and at 1.49 eV all of them do, a spread of 0.10 eV.", "Up to 8 eV, the mean ε₂, smoothed, has a peak of 26 at 4.3 eV.", "Light of 589 nm lies above the direct gap, so the index there is the real part of a complex one, which we haven't tested and which can change fast with the wavelength. The mean index rises by 0.0193 from 656 to 486 nm, for an Abbe number of 202.0, which doesn't count, since the crystal absorbs at or near those wavelengths.", "Sunlight (AM1.5G) offers 53.2 mA/cm² above the band gap of 0.82 eV, of which a film 500 nm thick on a mirror, with no reflection at its front, absorbs 33.2. With only the radiative loss of a perfect absorber with that gap, a film's efficiency would be 16.0%. That counts only direct absorption. With so indirect a gap a real film also absorbs with a phonon's help, as silicon does, and could be far more efficient.", "The remaining notes are on the crystal's structure and ground state.", "In r²SCAN, a gap as narrow as this crystal's is often half the real one, or less."]}, "run_times": {"this_property": ["HSE06 single point with band energies (12 atoms, 90 k-points, bands at 7 k-points): 1.9 min on 16 vCPUs (Intel Xeon).", "r²SCAN single point with independent-particle optics, 2 runs (12 atoms, 180 k-points): 34 s (1 k-point for the optics, 37 empty bands) and 19 min (59 empty bands) on 4 vCPUs (Intel Xeon).", "Together these used 1.8 vCPU-hours."]}}